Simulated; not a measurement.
{"formula": "Ba2ZnAsN", "space_group": "P2_1/m", "property": "Seebeck coefficient against doping and temperature", "of": {"carriers": "holes"}, "method": {"name": "Boltzmann equation at a constant relaxation time, on r²SCAN's bands with spin–orbit coupling and without rVV10", "program": "The DFT code and BoltzTraP2 26.3.1", "known_error": "In our tests on 18 doped crystals with gaps under 1 eV in r²SCAN, it missed 76 measured coefficients by 24 μV/K in the median, and nine in ten by under 100. Our checks add no k-points between the lines that a note describes, so a value can occasionally be off by several times what they show, above all where many bands cross near an edge, as in a supercell."}, "notes": ["Each mass is that of one parabolic band with as many holes and the same conductivity or Seebeck coefficient. Those are of the holes alone, and count the undoped crystal's own among them.", "While one sign of carrier conducts, the coefficient depends on how the relaxation time changes with energy, and not on its length. The second set of values has scattering in proportion to the density of states, which in doped crystals missed measurements by more, nearly always falling short, and sometimes had the wrong sign.", "The highest power factor is sought among the dopings of 10¹⁷ to 10²¹ per cm³ that give the coefficient the carriers' own sign, and leave the Fermi level within 0.5 eV of the gap.", "Doping only moves the Fermi level in the static crystal's bands, which is crude at 10²¹ per cm³. Phonon drag and polarons are left out, and whether the crystal can be so doped or so heated isn't calculated."], "caution": "Some of these results are doubtful; see the notes after them.", "structure": {"cell": {"a": 7.117, "b": 4.17, "c": 9.127, "beta": 108.38}, "sites": [["Ba", "2e", 0.1846, 0.25, 0.379], ["Ba", "2e", 0.2083, 0.25, 0.9636], ["Zn", "2e", 0.5405, 0.25, 0.7502], ["As", "2e", 0.6603, 0.25, 0.3015], ["N", "2e", 0.8237, 0.25, 0.8279]], "relaxed_in": "r²SCAN+rVV10", "starting_structure": "a calculated one from the Alexandria database"}, "values": {"net_doping_per_cm3": [1e+18, 1e+19, 1e+20, 1e+21], "seebeck_coefficient_microvolt_per_K": {"300 K": [511, 313, 120, 10], "600 K": [571, 374, 177, 28], "900 K": [396, 406, 214, 53]}, "seebeck_coefficient_with_scattering_by_density_of_states_microvolt_per_K": {"300 K": [503, 305, 110, -18], "600 K": [557, 359, 160, -20], "900 K": [489, 386, 189, -4]}, "seebeck_coefficient_by_axis_microvolt_per_K": {"best conducting": {"300 K": [511, 313, 120, 10], "600 K": [572, 374, 178, 26], "900 K": [476, 408, 214, 48]}, "second": {"300 K": [511, 312, 119, 2], "600 K": [567, 370, 172, 37], "900 K": [200, 398, 210, 71]}, "third": {"300 K": [504, 307, 127, null], "600 K": [474, 424, 247, 219], "900 K": [-559, null, 405, 255]}}, "conductivity_over_relaxation_time_1e18_per_ohm_m_s": {"300 K": [0.082, 0.82, 7.8, 44], "600 K": [0.075, 0.74, 7.1, 41], "900 K": [0.11, 0.66, 6.3, 37]}, "conductivity_over_relaxation_time_by_axis_1e18_per_ohm_m_s": {"best conducting": {"300 K": [0.22, 2.1, 21, 120], "600 K": [0.2, 2.0, 19, 110], "900 K": [0.27, 1.7, 17, 97]}, "second": {"300 K": [0.03, 0.3, 2.9, 11], "600 K": [0.027, 0.27, 2.6, 12], "900 K": [0.045, 0.23, 2.2, 12]}, "third": {"300 K": [0.00029, 0.0028, 0.026, null], "600 K": [0.00031, 0.0029, 0.03, 0.99], "900 K": [0.014, 0.0064, 0.048, 1.2]}}, "undoped_seebeck_coefficient_microvolt_per_K": {"600 K": 295, "900 K": 178}, "undoped_seebeck_coefficient_with_scattering_by_density_of_states_microvolt_per_K": {"600 K": 598, "900 K": 415}, "undoped_seebeck_coefficient_by_axis_microvolt_per_K": {"best conducting": {"600 K": 544, "900 K": 348}, "second": {"600 K": -401, "900 K": -295}, "third": {"600 K": -374, "900 K": -318}}, "undoped_conductivity_over_relaxation_time_1e18_per_ohm_m_s": {"600 K": 0.0028, "900 K": 0.08}, "undoped_conductivity_over_relaxation_time_by_axis_1e18_per_ohm_m_s": {"best conducting": {"600 K": 0.0062, "900 K": 0.18}, "second": {"600 K": 0.0016, "900 K": 0.044}, "third": {"600 K": 0.00067, "900 K": 0.019}}, "undoped_carriers_of_each_sign_per_cm3": {"600 K": 2.6e+16, "900 K": 8.1e+17}, "fermi_level_below_the_valence_band_top_eV": {"300 K": [-0.1, -0.04, 0.05, 0.35], "600 K": [-0.24, -0.12, 0.02, 0.33], "900 K": [-0.37, -0.22, -0.03, 0.29]}, "conductivity_mass_in_electron_masses": {"300 K": [0.34, 0.34, 0.36, 0.65], "600 K": [0.38, 0.38, 0.39, 0.68], "900 K": [0.43, 0.43, 0.45, 0.77]}, "seebeck_mass_in_electron_masses": {"300 K": [1.1, 1.1, 0.97, 0.32], "600 K": [0.92, 0.91, 0.85, 0.47], "900 K": [0.82, 0.81, 0.78, 0.59]}, "highest_power_factor_over_relaxation_time_1e10_W_per_m_K2_s": {"300 K": 12, "600 K": 22, "900 K": 30}, "doping_at_that_power_factor_per_cm3": {"300 K": 5e+19, "600 K": 1e+20, "900 K": 2e+20}, "seebeck_coefficient_at_that_power_factor_microvolt_per_K": {"300 K": 169, "600 K": 174, "900 K": 179}, "gap_of_these_bands_eV": 0.9}, "ground_state": {"method": "r²SCAN+rVV10", "program": "dft", "energy_above_hull_meV_per_atom": 0, "magnetic_order": "none"}, "notes_on_the_results": {"notes": ["The undoped crystal's own electrons and holes change the coefficient by 10 μV/K or more up to 10¹⁸ per cm³ at 900 K, and the second set's often at heavier doping and lower temperature too. Those values hang on the gap, and on giving electrons and holes the same relaxation time. r²SCAN usually makes a gap too narrow. HSE06 gives these bands a gap of 1.31 eV.", "The bands have a gap of 0.90 eV, against a gap of 0.91 eV without spin–orbit coupling.", "Within 0.3 eV of their top, the valence bands have maxima at the zone-boundary point k = (0.5, 0, 0) (one valley). Here k is in the reciprocal axes of the conventional cell. Valleys with a barrier of under 15 meV between them count as one. Where two bands cross, the interpolation can make the crossing look like a valley.", "The sums count the calculated bands' states within 1.2 eV of the band edges, with BoltzTraP2's limit on the Fermi function's argument (fd._FD_XMAX) set to 60. For the second set, our script finds the mean squared velocity at each energy in bins of 0.005 meV, on up to eight randomly shifted k-meshes.", "BoltzTraP2 interpolated the bands from 2,335 k-points that symmetry leaves distinct, and misses further points near the edges by about 1 meV. The crystal's lattice planes lie up to 8.7 Å apart, so each k-point near a band edge was put on a line of 12 across the zone, at right angles to those planes. As a check, the sums were repeated with lines of half as many, and with a Fourier series that is smoother from one line to the next, each time with other random shifts. That changes the given tables of Seebeck coefficients and conductivities by 5% or less, with a coefficient's size taken as at least 86 μV/K and at most 500. Any that it changes by over 5%, or doesn't give, is null, as is an axis's coefficient wherever its conductivity is. So is any mass or power factor that rests on one, or itself changes by over 10%, or whose best doping isn't settled.", "The undoped values hang on the gap, and the coefficient above all on the assumption that electrons and holes have the same relaxation time. At 600 K they hold only for a perfect crystal, since a real one's defects can outnumber so few carriers. At 300 K so few carriers cross the gap that they aren't given.", "The values without an axis are for grains of all orientations side by side. In so low a symmetry the axes are the conductivity's principal ones, which are found anew at each doping and temperature. It can conduct under 5% as well along the third as it does at best, so the coefficient there is of little use, and a few carriers of the other sign can set it.", "The remaining notes are on the crystal's structure and ground state.", "At its size, the gap in r²SCAN+rVV10 is typically 20 to 40% too narrow, by our tests, and can be under half the real one."]}, "run_times": {"this_property": ["r²SCAN single point, 2 runs (10 atoms): 11 s (36 k-points) and 15 s (144 k-points) on 4 vCPUs (AMD EPYC).", "r²SCAN single point with band energies (10 atoms, 96 k-points, bands at 154 k-points): 14 s on 16 vCPUs (AMD EPYC).", "r²SCAN single point with band energies (10 atoms, 96 k-points, bands at 36 k-points): 15 s on 4 vCPUs (AMD EPYC).", "r²SCAN+SOC single point with band energies, 4 runs (10 atoms, 72 k-points): from 23 s (bands at 46 k-points) to 65 s (bands at 262 k-points) on 16 vCPUs (AMD EPYC), summing to 2.4 min.", "r²SCAN+SOC single point with band energies, 7 runs (10 atoms, 72 k-points): from 46 s to 2.9 min (both of those: bands at 234 k-points) on 16 vCPUs (Intel Xeon), summing to 13 min.", "BoltzTraP2, band interpolation and Boltzmann transport (10 atoms, 10 bands, 2,335 irreducible k-points): 1.9 min on 16 vCPUs (AMD EPYC).", "BoltzTraP2, band interpolation and Boltzmann transport, 2 runs (10 atoms, 10 bands): 48 s (2,335 irreducible k-points) and 76 s (2,035 irreducible k-points) on 4 vCPUs (AMD EPYC).", "BoltzTraP2, band interpolation and search for valleys (10 atoms, 10 bands, 702 irreducible k-points): 20 s on 4 vCPUs (AMD EPYC).", "Together these used 4.8 vCPU-hours."]}}